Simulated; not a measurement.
{"material": "amorphous SiO₂/largely crystalline HfO₂ with an oxide layer of 75% Yb and 25% Sr", "family": "dipole layers between amorphous silica and largely crystalline hafnia", "design": {"dopant": "Yb", "codopant": "Sr", "share": 25}, "added_cations_1e14_per_cm2": {"Sr": 1.81, "Yb": 5.44}, "method": "Learned potentials made this structure. NEP89 quenched the two films, and PET-MAD relaxed them, and then, with every mass set to 25 u, melted the middle of the stack at 5000 K, held it at 3200 K for 4.5 ps, cooled it to 1400 K in 9 ps and then to 100 K, and relaxed it. r²SCAN in VASP at 420 eV (PAW, Γ point, dipole correction) then relaxed it for up to 12 steps, towards 0.12 eV/Å. Atoms tagged 0 stayed where the potentials put them, and those tagged 2 moved as one body. A threshold shift is the vacuum step of a blank, which is the same stack with a layer of HfO₂, less this stack's. The learned potential is poor for open 4f shells, so it melted Lu in place of Yb, and only the DFT relaxation tells the two apart. There Yb is trivalent, with its 4f electrons held in the core, so their levels are left out of the gap. Our DFT code has no PAW file of Eu, Gd or Yb with 4f in the core, so VASP calculated these cells. The undoped ones are our DFT code's.", "check_against_measurements": "This method missed its check: for six elements, differences between mean shifts were 0.32 V off, where 0.25 was allowed and predicting no change gives 0.44. That supports a large change's direction, and not its size. The other quantities are unchecked. Measured with Sr alone, in other stacks: the most negative of five caps of unknown dose (Kirsch et al., Applied Physics Letters, 2008), whose shifts were 0.25 to 0.6 V in size (Sivasubramani et al., VLSI Symposium 2007). No measured shift was compared for Yb.", "limits": "There is no silicon channel, gate metal or fixed charge, and the layer was put at the interface by hand. The potentials have no explicit long-range electrostatics. PET-MAD's energies favour large dipoles more than r²SCAN's do, so it probably exaggerates differences between layers. The slab's free faces can set its gap. The melt's height is fixed by an assumed volume for each oxide, which the added thickness mostly repeats.", "note": "This is one small glass. Its step scatters from glass to glass by 0.6 to 1.2 V, depending on the layer, so only the mean of many is a prediction. A state's shares are of its weight inside VASP's PAW spheres, and another division would give other shares.", "zero_of_the_shifts": "The blank only adds HfO₂ to HfO₂, which should shift nothing, yet its vacuum step lies 0.26 ± 0.05 V from that of the stack with no layer, for an unknown cause. So the zero of these shifts is unsure by about that much, and those from the blank were mostly more negative than the measured ones.", "threshold_shift_of_all_cells_V": {"mean": -0.468, "standard_error": 0.078, "cells": 127, "mean_from_the_stack_with_no_layer": -0.205}, "r2SCAN": {"vacuum_step_hafnia_less_silica_eV": -1.483, "slab_gap_eV": 4.252, "highest_filled_state_shares": {"O": 0.88, "Si": 0.0, "Hf": 0.01, "Sr": 0.01, "Yb": 0.1}, "lowest_empty_state_shares": {"O": 0.16, "Si": 0.0, "Hf": 0.81, "Sr": 0.0, "Yb": 0.03}, "threshold_shift_V": -0.341, "largest_force_left_eV_per_angstrom": 0.843, "dopants": {"Sr": {"effective_coordination_number": 5.31, "oxygen_bond_angstrom": 2.601, "share_of_its_oxygens_on_Si": 0.4, "share_of_its_oxygens_on_Hf": 0.6}, "Yb": {"effective_coordination_number": 5.33, "oxygen_bond_angstrom": 2.21, "share_of_its_oxygens_on_Si": 0.38, "share_of_its_oxygens_on_Hf": 0.67}}, "Si_O_Si_bridges": 41, "oxygens_on_one_Si": 14, "O_O_bonds": 0}, "structure_from_the_learned_potentials": {"cell_angstrom": [10.5, 10.5, 29.0], "elements": "O Si O O O O O O Si Si O O O Si O O O Si O O Si O O O Si Si O Si Si Si Si O O O O O O Si Si O Si O Si O O O O O Si Si O O O Si O O O Si O O Si O Si O O Si Si O O O O O Hf O O O Hf O O O O O O O O O Hf O Hf O O O O O O O Hf O O O O O Hf O Hf O O O Hf O Hf Hf Hf O O O Hf O Hf Hf O O O Hf Hf O Hf O Hf O O Hf O O O Hf O Hf Hf Hf O Hf O O Sr O O O O O Yb Yb O Yb O Yb Sr O O Yb O Yb O", "tags": "1100001100011111010100011011000110001000100101011100010010010101011010002121112222112222121221221112211112122222121211112112212221221111121221111111111111111111111", "positions_angstrom": [[1.162, 5.262, 11.445], [0.802, 1.087, 9.25], [7.84, 9.416, 5.625], [8.157, 5.403, 7.414], [1.144, 0.239, 5.872], [3.814, 4.537, 5.612], [6.255, 10.355, 12.65], [6.524, 1.102, 9.78], [5.002, 1.686, 6.148], [2.759, 5.348, 6.575], [5.724, 2.92, 5.402], [4.263, 3.357, 13.165], [6.538, 9.113, 10.185], [3.178, 10.076, 10.672], [9.527, 3.832, 11.944], [4.237, 10.354, 9.472], [7.448, 3.324, 8.923], [10.111, 5.175, 11.162], [1.737, 1.59, 7.994], [3.59, 0.366, 12.021], [8.158, 5.497, 5.787], [0.932, 2.723, 5.674], [3.029, 6.828, 5.994], [9.413, 5.047, 9.683], [9.509, 8.063, 11.629], [9.995, 9.21, 8.678], [9.831, 8.51, 10.118], [0.033, 2.52, 11.846], [6.322, 9.556, 6.191], [4.019, 7.942, 6.609], [8.679, 4.283, 8.465], [4.953, 6.138, 10.096], [9.313, 6.456, 11.807], [1.177, 5.092, 6.474], [6.14, 9.698, 7.809], [0.122, 8.522, 5.629], [9.297, 7.285, 17.916], [4.744, 5.787, 8.471], [5.435, 4.437, 5.856], [9.903, 0.354, 8.727], [6.649, 9.107, 11.782], [5.652, 0.36, 5.531], [0.051, 3.935, 6.252], [5.555, 7.886, 12.074], [9.838, 3.474, 7.646], [5.118, 3.357, 10.031], [8.956, 8.503, 7.665], [1.71, 0.071, 10.166], [3.921, 10.429, 15.857], [6.042, 2.506, 9.085], [4.578, 7.365, 8.046], [5.369, 8.294, 5.777], [9.338, 4.465, 5.298], [0.001, 8.572, 14.252], [8.583, 6.984, 5.387], [2.973, 9.179, 6.519], [0.194, 2.198, 10.262], [1.333, 9.26, 6.476], [5.412, 1.902, 7.693], [1.53, 2.699, 12.441], [9.041, 8.372, 6.043], [0.141, 8.63, 12.623], [1.845, 1.586, 6.374], [8.111, 8.632, 12.178], [5.596, 4.886, 7.418], [4.287, 7.201, 11.204], [5.835, 10.234, 9.267], [3.397, 1.702, 5.965], [9.414, 4.44, 14.995], [3.217, 5.222, 8.158], [0.969, 8.95, 8.032], [6.674, 5.241, 5.157], [6.466, 7.643, 23.416], [9.81, 9.379, 20.107], [10.422, 5.904, 23.79], [2.353, 0.341, 15.722], [2.528, 7.404, 16.27], [1.814, 3.599, 14.947], [2.364, 9.4, 23.837], [5.169, 9.392, 23.786], [2.682, 4.145, 22.013], [10.463, 4.156, 21.826], [4.038, 9.401, 20.112], [5.857, 1.825, 19.054], [2.364, 5.894, 23.831], [7.938, 0.646, 22.025], [6.464, 0.643, 23.413], [7.61, 9.397, 23.843], [10.404, 4.31, 19.676], [10.469, 0.647, 21.829], [7.153, 5.877, 16.536], [10.414, 2.408, 23.78], [2.688, 0.645, 22.022], [9.365, 4.279, 17.912], [5.219, 7.637, 21.828], [7.941, 7.65, 22.032], [2.719, 5.218, 18.482], [10.431, 10.055, 14.878], [1.569, 5.709, 16.858], [5.212, 4.142, 21.82], [2.358, 2.399, 23.832], [4.71, 0.976, 14.89], [3.962, 0.716, 19.244], [4.339, 0.141, 17.4], [0.446, 3.944, 16.374], [10.471, 7.661, 21.837], [1.198, 8.491, 17.767], [7.935, 4.151, 22.02], [3.802, 5.894, 22.303], [7.605, 2.396, 23.831], [9.053, 5.9, 22.316], [1.215, 4.149, 23.41], [8.232, 6.04, 14.942], [5.218, 0.639, 21.825], [1.343, 3.632, 18.369], [5.167, 5.888, 23.782], [4.756, 7.558, 19.643], [9.488, 0.754, 18.102], [0.067, 7.665, 19.301], [7.864, 5.995, 18.399], [5.163, 2.395, 23.779], [1.238, 5.957, 19.698], [3.61, 7.091, 18.039], [1.22, 7.65, 23.42], [1.215, 0.649, 23.414], [4.067, 5.699, 20.154], [3.804, 9.396, 22.308], [7.61, 5.893, 23.841], [9.048, 2.4, 22.306], [6.534, 7.316, 19.058], [10.42, 9.408, 23.8], [3.799, 2.396, 22.302], [3.653, 2.467, 20.222], [9.497, 2.471, 20.137], [4.078, 8.826, 15.451], [5.074, 1.482, 13.01], [10.424, 2.044, 15.88], [6.46, 4.144, 23.408], [0.055, 0.71, 19.755], [9.057, 9.4, 22.32], [2.689, 7.648, 22.025], [5.26, 3.662, 19.664], [7.32, 2.565, 16.221], [9.192, 5.928, 20.137], [5.229, 3.802, 15.641], [6.59, 5.895, 13.88], [6.776, 2.566, 13.28], [9.901, 1.524, 12.967], [4.305, 4.103, 17.967], [3.691, 6.064, 15.238], [4.928, 7.22, 14.122], [0.565, 10.401, 16.879], [3.283, 8.404, 10.816], [7.895, 2.353, 18.173], [1.326, 7.823, 14.784], [2.492, 4.537, 13.068], [6.213, 4.466, 11.816], [7.064, 4.234, 19.123], [3.797, 6.281, 12.443], [1.239, 1.519, 14.252], [1.845, 0.632, 18.906], [8.485, 2.422, 14.493], [9.19, 7.716, 14.688]]}, "structure_after_r2SCAN": {"cell_angstrom": [10.5, 10.5, 29.0], "elements": "O Si O O O O O O Si Si O O O Si O O O Si O O Si O O O Si Si O Si Si Si Si O O O O O O Si Si O Si O Si O O O O O Si Si O O O Si O O O Si O O Si O Si O O Si Si O O O O O Hf O O O Hf O O O O O O O O O Hf O Hf O O O O O O O Hf O O O O O Hf O Hf O O O Hf O Hf Hf Hf O O O Hf O Hf Hf O O O Hf Hf O Hf O Hf O O Hf O O O Hf O Hf Hf Hf O Hf O O Sr O O O O O Yb Yb O Yb O Yb Sr O O Yb O Yb O", "tags": "1100001100011111010100011011000110001000100101011100010010010101011010002121112222112222121221221112211112122222121211112112212221221111121221111111111111111111111", "positions_angstrom": [[0.974, 5.415, 11.691], [0.801, 1.077, 9.235], [7.84, 9.416, 5.625], [8.157, 5.403, 7.414], [1.144, 0.239, 5.872], [3.814, 4.537, 5.612], [6.0, 10.241, 12.466], [6.753, 0.921, 9.661], [5.002, 1.686, 6.148], [2.759, 5.348, 6.575], [5.724, 2.92, 5.402], [4.116, 3.157, 13.282], [6.392, 8.877, 10.166], [3.142, 10.011, 10.686], [9.403, 3.807, 11.847], [4.306, 10.431, 9.625], [7.448, 3.324, 8.923], [9.99, 5.208, 11.167], [1.737, 1.59, 7.994], [3.29, 0.253, 12.122], [8.158, 5.497, 5.787], [0.932, 2.723, 5.674], [3.029, 6.828, 5.994], [9.483, 5.038, 9.631], [9.396, 8.033, 11.616], [9.995, 9.21, 8.678], [9.84, 8.553, 10.159], [-0.032, 2.536, 11.77], [6.322, 9.556, 6.191], [4.019, 7.942, 6.609], [8.679, 4.283, 8.465], [5.019, 6.031, 10.074], [9.027, 6.45, 11.634], [1.177, 5.092, 6.474], [6.14, 9.698, 7.809], [0.122, 8.522, 5.629], [8.935, 6.388, 17.634], [4.744, 5.787, 8.471], [5.435, 4.437, 5.856], [9.903, 0.354, 8.727], [6.536, 8.947, 11.767], [5.652, 0.36, 5.531], [0.051, 3.935, 6.252], [5.566, 7.653, 12.168], [9.838, 3.474, 7.646], [5.278, 2.966, 10.298], [8.956, 8.503, 7.665], [1.704, 0.015, 10.105], [3.603, 10.035, 15.668], [6.141, 2.339, 9.125], [4.578, 7.365, 8.046], [5.369, 8.294, 5.777], [9.338, 4.465, 5.298], [-0.693, 8.416, 14.344], [8.583, 6.984, 5.387], [2.973, 9.179, 6.519], [0.167, 2.209, 10.198], [1.333, 9.26, 6.476], [5.412, 1.902, 7.693], [1.475, 2.781, 12.306], [9.041, 8.372, 6.043], [-0.084, 8.417, 12.812], [1.845, 1.586, 6.374], [8.057, 8.731, 12.162], [5.596, 4.886, 7.418], [4.316, 7.077, 11.174], [5.868, 10.131, 9.297], [3.397, 1.702, 5.965], [9.032, 3.932, 15.063], [3.217, 5.222, 8.158], [0.969, 8.95, 8.032], [6.674, 5.241, 5.157], [6.18, 6.928, 23.304], [9.336, 8.638, 20.021], [10.136, 5.19, 23.678], [2.037, -0.068, 15.426], [2.079, 7.037, 16.237], [1.531, 3.406, 14.898], [2.078, 8.686, 23.725], [4.883, 8.677, 23.674], [2.396, 3.431, 21.901], [10.177, 3.442, 21.714], [3.742, 8.737, 19.996], [5.476, 1.174, 18.944], [2.079, 5.18, 23.719], [7.652, -0.068, 21.913], [6.178, -0.071, 23.301], [7.324, 8.682, 23.73], [10.152, 3.624, 19.578], [10.183, -0.067, 21.717], [6.659, 5.036, 16.669], [10.128, 1.693, 23.668], [2.402, -0.069, 21.91], [9.033, 3.56, 17.915], [4.933, 6.923, 21.716], [7.655, 6.936, 21.92], [2.397, 4.728, 18.32], [9.283, 9.868, 14.902], [1.192, 5.355, 16.759], [4.926, 3.428, 21.708], [2.072, 1.685, 23.72], [4.432, 0.616, 14.771], [3.592, 0.065, 19.14], [3.89, -0.301, 17.243], [0.118, 3.498, 16.309], [10.185, 6.947, 21.725], [0.788, 8.019, 17.926], [7.649, 3.437, 21.908], [3.517, 5.18, 22.191], [7.32, 1.682, 23.719], [8.767, 5.186, 22.204], [0.929, 3.434, 23.297], [7.925, 5.548, 15.266], [4.932, -0.076, 21.713], [1.082, 3.136, 18.203], [4.882, 5.173, 23.67], [4.45, 6.906, 19.557], [9.214, 0.077, 17.958], [-0.367, 6.979, 19.126], [7.484, 5.227, 18.458], [4.877, 1.681, 23.666], [0.896, 5.356, 19.553], [3.312, 6.588, 17.866], [0.934, 6.936, 23.308], [0.929, -0.065, 23.302], [3.725, 5.056, 20.015], [3.518, 8.681, 22.196], [7.324, 5.179, 23.728], [8.762, 1.686, 22.194], [6.239, 6.657, 19.035], [10.134, 8.694, 23.688], [3.513, 1.682, 22.19], [3.325, 1.796, 20.135], [9.26, 1.731, 20.031], [3.765, 8.422, 15.334], [4.872, 1.356, 12.953], [10.395, 1.586, 15.781], [6.174, 3.43, 23.296], [-0.265, -0.076, 19.616], [8.771, 8.686, 22.208], [2.403, 6.934, 21.912], [4.853, 3.012, 19.536], [7.204, 1.729, 16.232], [8.884, 5.211, 20.056], [5.294, 3.158, 15.675], [6.356, 5.502, 14.09], [6.689, 2.2, 13.45], [9.948, 1.441, 12.853], [3.963, 3.542, 17.839], [2.989, 5.898, 14.869], [4.682, 6.86, 14.113], [0.264, 9.982, 16.593], [3.371, 8.341, 10.785], [7.59, 1.612, 18.213], [0.632, 8.167, 15.321], [2.413, 4.522, 13.157], [6.604, 4.171, 11.896], [6.728, 3.479, 19.158], [3.71, 6.124, 12.317], [1.322, 1.487, 14.046], [1.531, 0.068, 18.827], [8.399, 1.417, 14.556], [8.733, 7.225, 14.604]]}, "run_times": ["melt and quench of 2 cells with the learned potential PET-MAD, 64 runs (163 atoms): 2,283 to 5,986 s each on 4 vCPUs (AMD EPYC, Intel Xeon).", "r²SCAN relaxation in VASP, 127 runs (163 atoms): 1,312 to 5,011 s each on 16 vCPUs (AMD EPYC, Intel Xeon).", "HSE06 single point in VASP, 4 runs (163 atoms): 970 to 1,998 s each on 16 vCPUs (AMD EPYC)."]}